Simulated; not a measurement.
{"what": "Modifying a surface, as before an etch: added HBr, on bare amorphous InGaZnO₄", "coverage": "7 HBr molecules in the cell, which is 6.0 per nm²", "series": "The coverage changes, through 1, 2, 4, 7, 9 and 14 in the cell.", "method": "Plane-wave PAW DFT in our DFT code, with a smooth cutoff centred on 570 eV, a Γ-centred 2×2 mesh, a dipole correction, and Gaussian smearing of 0.02 eV, extrapolated to zero. Slabs and gases were relaxed in r²SCAN+rVV10. RPBE, rev-vdW-DF2 and HSE06 are single points on the r²SCAN+rVV10 structures and lattice, and of those only rev-vdW-DF2 has dispersion. The cell keeps the untreated lattice, so a modified layer can be strained. Energies have no zero-point, thermal or spin–orbit terms, and none is a barrier. Each slab's energy had a search for lower electronic states, spin-polarised ones included (a lighter one in HSE06). Each gas is the lowest of a few shapes, in each functional's own lowest spin, which needn't be the measured ground state.", "starting_surface": "Ga₁₂In₁₂Zn₁₂H₆O₅₁, over 116.4 Å². The slab was cut from a glass that the learned potential PET-MAD-S 1.6 quenched from the melt, and that r²SCAN+rVV10 relaxed to zero stress. Its lower part is held, and carries three split water molecules. That potential placed the water, and annealed the slab, and r²SCAN+rVV10 then chose among several forms. This is one patch of 1.2 nm² of one glass, whose sites differ from each other and from other patches'.", "search": "Basin hopping with short anneals, on the learned potentials PET-MAD-XS and PET-MAD-S (1.6), which have no spin, tried 10,165 structures, with the added atoms on the surface, in its bonds and beneath it. From the lowest, 200 more were tried on another learned potential. The lowest structures with other added elements were also tried here, first on a learned potential. The structure shown was missed by this coverage's own search, and made from the lowest with another element in the added one's place. The surface's own atoms could move, but none was added or lost. A structure didn't count if a molecule had come off (but for a hydride that hydrogen bonds hold), if two like added atoms had bonded, if one lay among the held atoms, or if it stood over 6 Å above the starting top. DFT calculated 21 of them and relaxed 16, with PET-MAD-S choosing the optimiser's steps. The lowest in this cell needn't be the real surface's form, nor one that it can reach.", "known_errors": "This surface's values haven't been checked against measurements. On elemental metals, r²SCAN+rVV10 overbound 14 measured adatoms by a mean 12% of their bonds (0.41 eV), and RPBE erred by 5%. Against nine measured enthalpies of reactions among main-group gases, the bare electronic energies were off by a mean 2% (0.16 eV) in r²SCAN+rVV10, 8% in RPBE, 5% in rev-vdW-DF2 and 2% in HSE06. Against four of tungsten's fluorides, which also lack spin–orbit coupling, r²SCAN+rVV10 overbound by a mean 7% (0.9 eV). Removal energies haven't been checked against measurements, and aren't etch rates. They can jump by several eV between coverages, with how well the hole heals. Of about 1,600 whose remaining atoms another calculation also reached, a fifth were over 10% lower with the rest in its lowest known form. RPBE's removal energies can be far below the others'. In one test each on Si, TiN and HfO₂, relaxing the slabs in RPBE at its own volume raised them by 1, 5 and 19% (up to 0.65 eV), which closed under a fifth of that difference. A second search, twice as hard and from another seed, ended over 0.05 eV a cell above or below the first in 3 of 78 plain overlayers, and in 33 of 76 rebuilt layers. Those 33 differed by a median 3% of the mean reaction energy (0.04 eV), and four by over 10%. On the same structures and one k-point, VASP differed from our DFT code by a mean 0.7% in both 173 reaction energies (0.01 eV) and 100 removal energies (0.03 eV). Lower structures can still have been missed. A rebuilt layer's shift of levels depends on the structure that its search ended in, which all the methods share. In 76 such layers a second search moved it by a mean 22% (0.24 eV) in r²SCAN+rVV10, and by up to 2 eV, with a change of sign. It moved 78 plain overlayers' shifts by a mean 4%, and seven of those by 0.05 to 0.5 eV.", "lowest_structure_in_r²SCAN+rVV10": "Back bonds broken in the cell: 8. Added atoms that lie beneath a neighbour, other than H on N, O or a halogen: 0. Atoms other than H, N, O, S and halogens that lie over 1.2 Å from the starting places that they best match: 2 Zn (up to 1.8 Å). Still whole: 0 of the 7 HBr. New bonds among the surface's own atoms: 2 In–O, 1 Zn–O and 1 Ga–O. Formed, and still on the surface: 1 H₂O.", "reaction_energies_eV (negative is downhill)": [{"reaction": "HBr(g) → HBr(surface, split or whole)", "mean_from_the_starting_surface": {"r²SCAN+rVV10": -2.11, "RPBE": -1.34, "rev-vdW-DF2": -1.87, "HSE06": -1.79}, "methods_on_its_sign": "they agree", "mean_from_4_to_7_in_the_cell": {"r²SCAN+rVV10": -1.47, "RPBE": -0.83, "rev-vdW-DF2": -1.34, "HSE06": -1.19}}], "taking_off_an_atom": {"about": "The energy to take one atom of the surface into the gas, alone or with ligands from within 5 Å. PET-MAD-S ranked up to 12 unlike atoms that have enough within that reach, mostly with only their own and the nearest others, and DFT relaxed what the easiest of those left behind. That had no further search, so each value is an upper bound on its reaction's energy in this cell. A lone atom was taken from a modified site. Bonds and moves are net changes, since a like atom can drop into the hole. Only these products were tried.", "from_this_surface": [{"leaves_as": "InBr₃(g)", "its_unpaired_electrons_in_r²SCAN+rVV10": 0, "energy_eV": {"r²SCAN+rVV10": 4.85, "RPBE": 1.91, "rev-vdW-DF2": 3.98, "HSE06": 3.43}, "methods_on_the_sign": "they agree", "bonds_cut": {"In–O": 4, "Zn–Br": 3}, "net_bonds_gained_by_the_rest": {"Zn–Br": 1, "Zn–O": 1, "In–O": -1}, "its_ligands": "It had 1 of its 3 ligands, and took 2 from other atoms.", "atoms_tried": 1, "largest_move_of_the_rest_Å": 4.65, "with_the_rest_in_its_lowest_known_form": {"about": "Another calculation reached a lower structure of the remaining atoms, by taking InBr₃ off the surface with added HBr (7 in the cell), in another structure of that surface. Getting there from this one may take several hops, which weren't calculated.", "energy_eV": {"r²SCAN+rVV10": 3.79, "RPBE": 0.93, "rev-vdW-DF2": 2.99, "HSE06": 2.32}}}, {"leaves_as": "GaBr₃(g)", "its_unpaired_electrons_in_r²SCAN+rVV10": 0, "energy_eV": {"r²SCAN+rVV10": 2.93, "RPBE": 0.87, "rev-vdW-DF2": 2.42, "HSE06": 1.89}, "methods_on_the_sign": "they agree", "bonds_cut": {"Ga–O": 2, "Zn–Br": 1}, "net_bonds_gained_by_the_rest": {"Ga–O": 1, "Zn–O": 1, "In–O": -1}, "its_ligands": "It had 2 of its 3 ligands, and took 1 from other atoms.", "atoms_tried": 3, "largest_move_of_the_rest_Å": 2.04}, {"leaves_as": "ZnBr₂(g)", "its_unpaired_electrons_in_r²SCAN+rVV10": 0, "energy_eV": {"r²SCAN+rVV10": 2.43, "RPBE": 0.23, "rev-vdW-DF2": 1.88, "HSE06": 1.25}, "methods_on_the_sign": "they agree", "bonds_cut": {"Zn–O": 3, "Zn–Br": 1, "Ga–Br": 1}, "net_bonds_gained_by_the_rest": {"Ga–O": 2, "In–O": -1}, "its_ligands": "It had 1 of its 2 ligands, and took 1 from other atoms.", "atoms_tried": 3, "largest_move_of_the_rest_Å": 1.95, "with_the_rest_in_its_lowest_known_form": {"about": "Another calculation reached a lower structure of the remaining atoms, by taking ZnBr₂ off the surface with added HBr (7 in the cell), in another structure of that surface. Getting there from this one may take several hops, which weren't calculated.", "energy_eV": {"r²SCAN+rVV10": 2.3, "RPBE": 0.43, "rev-vdW-DF2": 1.81, "HSE06": 1.31}}}, {"leaves_as": "H₂O(g)", "its_unpaired_electrons_in_r²SCAN+rVV10": 0, "energy_eV": {"r²SCAN+rVV10": 0.72, "RPBE": 0.27, "rev-vdW-DF2": 0.65, "HSE06": 0.52}, "methods_on_the_sign": "they agree", "its_ligands": "It had 2 of its 2 ligands already.", "atoms_tried": 8, "largest_move_of_the_rest_Å": 0.44}]}, "the_modified_layer": {"about": "All in r²SCAN+rVV10, as means over each group. For the surface's own atoms, two numbers are the values before and after the modification. Bonds are judged by distance. A back bond joins two of the starting surface's atoms, other than H and terminal groups, and counts as broken once it's 25% longer or another atom has gone into it. ICOHP (more negative for a stronger covalent bond, and not a bond energy) and the bond order ICOBI come from our DFT code's own, still provisional projection, and compare only between bonds of the same elements. Bader's charges are left out where their basins are in doubt. Löwdin's depend on the projection, and show only trends.", "added_atoms": [{"atoms": "3 Br, bonded to 1 Ga", "height_over_those_Å": 1.35, "Bader_charge_e": -0.53, "Löwdin_charge_e": -0.19, "Br–Ga": {"length_Å": 2.316, "ICOHP_eV": -6.29, "ICOBI": 0.87}}, {"atoms": "2 Br, bonded to 2 Zn", "height_over_those_Å": 1.56, "Bader_charge_e": -0.51, "Löwdin_charge_e": -0.49, "Br–Zn": {"length_Å": 2.403, "range_Å": [2.37, 2.44], "ICOHP_eV": -1.89, "ICOBI": 0.31}}, {"atoms": "1 Br, bonded to 1 In", "height_over_those_Å": 2.15, "Bader_charge_e": -0.58, "Löwdin_charge_e": -0.32, "Br–In": {"length_Å": 2.532, "ICOHP_eV": -5.25, "ICOBI": 0.8}}, {"atoms": "1 Br, bonded to 1 Zn", "height_over_those_Å": 1.37, "Bader_charge_e": -0.6, "Löwdin_charge_e": -0.49, "Br–Zn": {"length_Å": 2.371, "ICOHP_eV": -2.0, "ICOBI": 0.34}}, {"atoms": "7 H, bonded to 1 O", "height_over_those_Å": 0.56, "Bader_charge_e": 0.61, "Löwdin_charge_e": 0.39, "H–O": {"length_Å": 0.981, "range_Å": [0.96, 1.03], "ICOHP_eV": -9.06, "ICOBI": 0.74}}], "lowest_and_highest_added_atom_over_the_starting_top_Å": [-2.85, 1.64], "mean_distance_to_the_nearest_like_added_atom_Å": {"Br": 3.71, "H": 2.29}, "the_surface's_atoms": [{"atoms": "1 Ga, bonded to 1 Br of the added atoms", "rise_Å": 0.06, "Bader_charge_e": [1.89, 1.8], "change_of_Löwdin_charge_e": -0.25, "back_bonds_an_atom": {"before": 4.0, "kept": 3.0, "broken": 1.0}, "kept_back_bonds": {"to": "O", "length_Å": [1.881, 1.85], "ICOHP_eV": [-5.54, -6.11], "ICOBI": [0.596, 0.64]}}, {"atoms": "1 Ga, bonded to 2 Br of the added atoms", "rise_Å": 0.5, "Bader_charge_e": [1.92, 1.68], "change_of_Löwdin_charge_e": -0.43, "back_bonds_an_atom": {"before": 4.0, "kept": 2.0, "broken": 2.0}, "kept_back_bonds": {"to": "O", "length_Å": [1.88, 1.866], "ICOHP_eV": [-5.37, -5.59], "ICOBI": [0.57, 0.596]}}, {"atoms": "1 In, bonded to 1 Br of the added atoms", "rise_Å": 0.1, "Bader_charge_e": [1.84, 1.85], "change_of_Löwdin_charge_e": -0.19, "back_bonds_an_atom": {"before": 4.0, "kept": 4.0}, "kept_back_bonds": {"to": "O", "length_Å": [2.086, 2.139], "ICOHP_eV": [-4.43, -3.72], "ICOBI": [0.587, 0.45]}}, {"atoms": "5 O, bonded to 1 H of the added atoms", "rise_Å": -0.2, "Bader_charge_e": [-1.23, -1.28], "change_of_Löwdin_charge_e": 0.16, "back_bonds_an_atom": {"before": 2.6, "kept": 1.8, "broken": 0.8, "new": {"In": 0.2, "Ga": 0.2}}, "kept_back_bonds": {"to": "Ga, In, Zn", "length_Å": [1.899, 2.034], "ICOHP_eV": [-5.23, -3.78], "ICOBI": [0.625, 0.405]}}, {"atoms": "1 lifted O, bonded to 2 H of the added atoms", "rise_Å": 1.63, "Bader_charge_e": [-1.22, -1.19], "change_of_Löwdin_charge_e": 0.09, "back_bonds_an_atom": {"before": 2.0, "kept": 0.0, "broken": 2.0}}, {"atoms": "3 Zn, bonded to 1 Br of the added atoms", "rise_Å": 0.1, "Bader_charge_e": [1.3, 1.26], "change_of_Löwdin_charge_e": -0.03, "back_bonds_an_atom": {"before": 3.3, "kept": 2.3, "broken": 1.0, "new": {"O": 0.7}}, "kept_back_bonds": {"to": "O", "length_Å": [1.97, 1.948], "ICOHP_eV": [-1.8, -1.83], "ICOBI": [0.236, 0.23]}}, {"atoms": "1 Zn, bonded to 2 Br of the added atoms", "rise_Å": 1.31, "Bader_charge_e": [1.28, 1.17], "change_of_Löwdin_charge_e": -0.1, "back_bonds_an_atom": {"before": 3.0, "kept": 2.0, "broken": 1.0}, "kept_back_bonds": {"to": "O", "length_Å": [1.881, 2.05], "ICOHP_eV": [-2.12, -1.25], "ICOBI": [0.294, 0.168]}}], "broken_back_bonds_in_the_cell": 8, "held_by_hydrogen_bonds_alone": {"H₂O": 1}}, "levels_eV": {"about": "The edges are the highest filled and lowest empty levels on the mesh, from the vacuum over the top face. The whole slab's are often states of its untreated back, so the upper half's take only levels with a third or more of their weight above about the starting slab's middle, and can jump by 1 eV or more as a level crosses that share. They are a thin slab's, which may be surface states, and aren't the bulk's ionisation energy or electron affinity.", "edges": {"r²SCAN+rVV10": {"before": {"whole_slab": [-7.22, -5.3], "upper_half": [-7.22, -5.3]}, "after": {"whole_slab": [-7.29, -5.42], "upper_half": [-7.29, -5.42]}}, "HSE06": {"before": {"whole_slab": [-8.01, -4.99], "upper_half": [-8.01, -4.99]}, "after": {"whole_slab": [-7.82, -5.15], "upper_half": [-7.82, -5.15]}}}, "rise_of_the_vacuum_level_over_the_held_atoms'_potential": {"r²SCAN+rVV10": 0.22, "RPBE": 0.27, "rev-vdW-DF2": 0.15, "HSE06": 0.25}}, "other_structures": {"others_that_r²SCAN+rVV10_relaxed_to_within_0.01_to_0.2_eV_a_cell": 1, "some_with_other_sites_or_bonds (which needn't be the next lowest)": [{"r²SCAN+rVV10_energy_above_this_one_eV_a_cell": 0.19, "added_atoms": "7 H bonded to 1 O; 2 Br bonded to 1 Ga; 2 Br bonded to 1 Zn; 1 Br bonded to 1 In; 1 Br bonded to 2 Zn; 1 Br bonded to 2 Zn, with at least one of those over 0.6 Å above it. Broken bonds of the surface's own: 10. New ones: 4."}, {"r²SCAN+rVV10_energy_above_this_one_eV_a_cell": 0.45, "added_atoms": "7 H bonded to 1 O; 3 Br bonded to 1 Zn; 2 Br bonded to 1 Ga; 1 Br bonded to 1 In; 1 Br bonded to 3 Zn, with at least one of those over 0.6 Å above it. Broken bonds of the surface's own: 10. New ones: 5."}]}, "structure": {"about": "Relaxed in r²SCAN+rVV10, in Cartesian Å, and without its 47 deepest atoms.", "cell": [[10.829, 0.0, 0.0], [0.318, 10.751, 0.0], [0.0, 0.0, 31.0]], "added": ["H 4.07 2.90 14.99", "Br 8.45 6.46 14.85", "H 5.48 3.46 14.64", "Br 2.17 1.38 14.49", "Br 7.66 2.81 14.09", "H 10.94 4.09 14.03", "Br 10.12 10.31 13.85", "H 10.59 6.62 13.78", "Br 6.23 9.91 13.65", "H 4.10 3.64 13.17", "Br 3.10 8.69 12.36", "H 9.92 2.67 12.36", "Br 5.71 5.98 12.31", "H 0.87 7.50 10.50"], "others": ["O 4.53 3.68 14.62", "O 0.27 3.96 13.09", "O 10.91 6.82 12.89", "Zn 8.13 0.93 12.72", "Ga 7.97 6.40 12.59", "In 1.79 2.66 12.34", "Zn 10.16 8.53 12.29", "O 3.66 3.58 12.24", "O 8.35 7.98 11.69", "Ga 10.94 5.34 11.68", "O 9.42 2.25 11.63", "Ga 7.07 9.30 11.59", "O 9.00 5.19 11.58", "Ga 8.22 3.62 11.06", "O 7.50 0.14 11.05", "Zn 1.78 10.15 11.01", "O 1.29 1.26 10.95", "O 6.52 3.00 10.90", "Ga 4.70 3.38 10.75", "O 11.02 9.08 10.66", "O 1.03 4.01 10.64", "O 0.96 6.52 10.46", "Zn 4.14 8.61 10.19", "O 6.08 8.62 10.18", "O 4.37 1.72 9.92", "In 10.74 2.18 9.67", "In 6.49 1.28 9.61", "O 4.20 4.61 9.50", "O 2.99 10.17 9.35", "O 8.94 3.36 9.32", "In 2.28 5.44 9.27", "O 7.20 5.73 9.20", "Ga 7.10 7.56 9.08", "Ga 10.27 9.35 9.04", "O 3.31 7.38 8.92", "Ga 2.94 1.22 8.83", "O 9.99 0.37 8.56", "O 8.76 8.31 8.43", "Ga 8.69 4.97 8.43", "O 1.52 2.34 8.31", "Zn 5.69 4.58 8.26", "O 10.41 5.49 8.15", "O 6.56 0.08 7.98", "Zn 2.42 8.98 7.97", "O 6.47 2.80 7.96", "O 0.55 8.57 7.77"]}, "run_times": ["r²SCAN+rVV10 relaxation of the starting surface in our DFT code, with other functionals' single points (93 atoms): 1,005 s on 16 vCPUs (Intel Xeon).", "r²SCAN+rVV10 relaxations of a gas in our DFT code, with other functionals' single points, 5 runs (2 to 4 atoms): 99 to 800 s each on 8 vCPUs (AMD EPYC, Intel Xeon).", "relaxations with the treatment undone, on the learned potential PET-MAD-S (1.6): 45 s on 16 vCPUs (AMD EPYC 9755).", "HSE06 single points in our DFT code, from r²SCAN+rVV10's states (93 atoms): 36 s on one H200.", "basin hopping on the learned potentials PET-MAD-XS and PET-MAD-S (1.6), 2 runs (107 atoms): 1,516 to 2,886 s each on 16 vCPUs (AMD EPYC).", "random changes to structures, with no calculation: 7 s on 4 vCPUs (AMD EPYC).", "relaxations with a learned potential, and not DFT, 3 runs (107 atoms): 2 to 24 s each on one shared H100.", "r²SCAN+rVV10 relaxations of a coverage's candidates in our DFT code, with other functionals' single points, 2 runs (107 atoms): 849 to 8,152 s each on 16 vCPUs (Intel Xeon, Intel Xeon Platinum 8488C).", "r²SCAN+rVV10 relaxations of the surfaces that products leave behind, in our DFT code, with other functionals' single points (103 atoms): 3,550 s on 16 vCPUs (AMD EPYC 9755).", "HSE06 single points in our DFT code, from r²SCAN+rVV10's states (104 atoms): 145 s on one H100."]}